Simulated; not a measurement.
{"formula": "Ba4In2O7", "space_group": "Cmcm", "property": "lattice thermal conductivity", "of": {"temperature_K": 300}, "method": {"name": "harmonic phonons by finite displacements in r²SCAN+rVV10", "program": "Our DFT code for the forces and phonopy 4.13 for the interpolation, with our own scripts for the force constants and sums", "known_error": "In our tests of r²SCAN, 11 of 136 crystals with a measured structure had an imaginary mode, and in 7 crystals whose lowest mode was at 20i to 73i cm⁻¹, VASP's lay within 9 cm⁻¹ of it."}, "notes": ["Wavevectors q are in the reciprocal axes of the conventional cell. After ≡ comes the shortest equivalent one.", "The remaining notes are on the crystal's structure and ground state.", "The gap of an oxide of Zn, Cd, In or tetravalent Sn in r²SCAN+rVV10 is often half the real one."], "caution": "Some of these results are doubtful; see the notes after them.", "values": {"conductivity_W_per_m_K": null}, "structure": {"cell": {"a": 5.9, "b": 27.827, "c": 5.913}, "sites": [["Ba", "4c", 0, 0.0483, 0.25], ["Ba", "4c", 0, 0.1857, 0.25], ["Ba", "4c", 0, 0.3135, 0.25], ["Ba", "4c", 0, 0.4473, 0.25], ["In", "4c", 0, 0.611, 0.25], ["In", "4c", 0, 0.8754, 0.25], ["O", "4c", 0, 0.5369, 0.25], ["O", "4c", 0, 0.7941, 0.25], ["O", "4c", 0, 0.9545, 0.25], ["O", "16h", 0.2429, 0.3714, 0.5068]], "relaxed_in": "r²SCAN+rVV10", "starting_structure": "a calculated one from the Alexandria database"}, "ground_state": {"method": "r²SCAN+rVV10", "program": "our DFT code", "energy_above_hull_meV_per_atom": 89, "magnetic_order": "none"}, "notes_on_the_results": {"notes": ["No conductivity was calculated, since the Boltzmann equation needs every phonon to be real.", "There are imaginary modes at 5 of the 6 wavevectors that were calculated. The lowest calculated mode is 51i cm⁻¹ at the zone-boundary point q = (1, 0, 0) ≡ (0, 1, 0). It has 58% of its kinetic energy on O and 39% on Ba, and moves the atoms mostly along a. O moves furthest. So the crystal would distort at 0 K, unless zero-point motion prevents it. Heat can make such a structure stable, which harmonic phonons can't show.", "The remaining notes are on the crystal's structure and ground state.", "Learned potentials relaxed some other structures of this formula and put them higher, and DFT didn't calculate them, so one may still be lower."]}, "run_times": {"this_property": ["Our DFT code, r²SCAN+rVV10 single point, 105 runs: from 13 s (26 atoms, 72 k-points) to 80 s (52 atoms, 36 k-points) on 16 vCPUs, summing to 81 min.", "Our DFT code, r²SCAN DFPT permittivity and Born charges with their ground state (26 atoms, 30 k-points, further k-points of its own for the field's response): 4 s on one H100 GPU.", "phonopy, phonon spectrum and thermal properties from given force constants (26 atoms): 7 s on 4 vCPUs (AMD EPYC).", "phonopy, phonon density of states from given force constants (26 atoms): 3 s on 4 vCPUs (AMD EPYC).", "Together these used 21 vCPU-hours and 4 s of an H100."]}}